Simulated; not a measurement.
{"formula": "CsGdBeS3", "space_group": "Cmcm", "property": "magnetic ground state among collinear orders", "method": {"name": "r²SCAN+rVV10", "program": "dft", "known_error": "On compounds whose moments are Gd's in our tests, it told rightly whether a magnet has a net moment or is an antiferromagnet in 74 of 88, and gave a net moment to 14 of the 68 antiferromagnets. Its competing phases and elements may have used any of our builds. Put on one zero, their energies agreed within 0.13 meV per atom in nine of ten, but about one magnetic run in fifty ended in another state."}, "notes": ["The moments are spins alone, and a site's is that within a sphere whose radius is about 0.4 of its atom's shortest bond.", "The gap in r²SCAN+rVV10 is typically 20 to 30% too narrow, by our tests."], "caution": "Some of these results are doubtful; see the notes after them.", "structure": {"cell": {"a": 3.923, "b": 15.226, "c": 10.497}, "sites": [["Cs", "4c", 0, 0.2644, 0.25], ["Gd", "4a", 0, 0, 0], ["Be", "4c", 0, 0.5435, 0.25], ["S", "4c", 0, 0.9562, 0.25], ["S", "8f", 0, 0.3867, 0.5796]], "relaxed_in": "r²SCAN+rVV10", "starting_structure": "a calculated one from the Open Quantum Materials Database"}, "values": {"magnetic_order": "antiferromagnetic", "kind_of_order_is_decided_in_this_method": true, "net_moment_μB_per_formula_unit": 0.0, "site_moments_μB": {"Gd": [6.95, -6.95]}, "list_of_orders": [{"order": "the ground state's order (spins opposed in all of the Gd–Gd pairs at 3.92 Å, all at 5.25 Å and half at 7.86 Å)", "energy_meV_per_magnetic_atom": -2.6}, {"order": "spins opposed in all of the Gd–Gd pairs at 3.92 Å, half at 5.25 Å and half at 7.86 Å", "energy_meV_per_magnetic_atom": -2.0}, {"order": "spins opposed in none of the Gd–Gd pairs at 3.92 Å, all at 5.25 Å and none at 7.86 Å", "energy_meV_per_magnetic_atom": -1.4}, {"order": "spins opposed in none of the Gd–Gd pairs at 3.92 Å, all at 5.25 Å and all at 7.86 Å", "energy_meV_per_magnetic_atom": -1.4}, {"order": "parallel spins", "energy_meV_per_magnetic_atom": 0}]}, "ground_state": {"method": "r²SCAN+rVV10", "program": "dft", "energy_above_hull_meV_per_atom": 41}, "notes_on_the_results": {"notes": ["By their coarse meshes of k-points, the list's energies can be several meV off.", "Spins are opposed in all of the Gd–Gd pairs at 3.92 Å and in all at 5.25 Å. The spins form alternating (112) layers, 3.1 Å apart. The pairs that S bridges at over 140° are Gd–S–Gd at 5.25 Å (151°), all opposed.", "This is the lowest state found from nine collinear starts. The list's distances and energies, per Gd, are from rougher runs with fewer k-points, on the structure relaxed from parallel spins. With the full k-points, and relaxed only where that promised a gain, this state lies 2.5 meV per Gd below parallel spins. Relaxing this order promised next to no gain, so its structure is the one to which the parallel start relaxed. The list leaves out further states, from −1.2 up."]}}